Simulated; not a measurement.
{"series": "Cr through openings in monolayer 1H-MoSe₂", "what_changes": "the opening", "about": "These values are gathered from the members' own records, and the series may have further members that aren't given here. A pair of members is compared in the methods that have both. The methods disagree on it if two put it in opposite orders, each by more than any stated margin, and it's otherwise too close to tell if one is within that margin. Signs are counted likewise. A percentage is null where the mean size is within the margin. Agreement between methods doesn't show that they're right.", "quantities": [{"quantity": "the barrier for one neutral atom to pass through, from where it lands on the upper face (0 where it falls into the opening; a low one can hide a deep trap, as it leaves out the energy to get away), in eV", "methods_and_checks": ["Plane-wave PAW DFT in our DFT code, on a neutral, free-standing sheet. r²SCAN+rVV10 (in TaS₂ and NbS₂, rev-vdW-DF2) relaxed the minima and paths, which the learned potential PET-MAD-S 1.6 proposed, and the other functionals are single points at its structures. The barriers are unchecked, as we found no measured one for a metal's passage through a known opening. Against related measurements, mostly on supported sheets or bulk crystals, r²SCAN+rVV10 missed two of our marks. Taking a top under the free atom's energy plus 0.3 eV as passable, it gave 4 of 5 reported outcomes (3 of them inferred with DFT's help), but not the only one that was blocked, Au at bilayer silica. For K on graphene it gave a binding 46% (0.46 eV) stronger, and a height just over 7% lower, than those on graphite, against marks of 25% and 7%. It met our marks on 6 bond lengths in graphene's holes (1.2% off on average; 4 are EXAFS fits of N-doped carbon powders) and on adatoms' sites and magnetism (5 of 6 right, but not Co's site). The search can miss a lower path or minimum. A second one, with other random starts and twice the effort, moved 5 of 58 random cases' barriers by over 0.1 eV: one down by 0.4 eV (53%), and four up by 8 to 14%. Another learned potential led DFT to a barrier over 0.1 eV lower in 2 of 27 (by 4 to 5%), and to such a deeper minimum in 1 of 28 (by 7% of its binding). Cells about twice as large moved 10 barriers by 0.05 eV on average (1.5% of their mean, but 45% of the smallest), and their binding energies by up to 7%, though the cases that depend most on the k-mesh weren't among them. In 4 cases VASP, on the same structures, differed by up to 0.02 eV in the barrier (at most 8%) and up to 0.13 eV in the binding energy (29% of that one)."], "members": [{"member": "O in place of one Se of the upper face", "note": "In r²SCAN+rVV10 the cell's moment is 6 μB at the upper landing and 2 at the top, so the barrier assumes that the spin changes freely on the way.", "r²SCAN+rVV10": 2.15, "HSE06+rVV10": 2.24, "rev-vdW-DF2": 1.44, "RPBE": 1.85}, {"member": "no defect", "note": "In r²SCAN+rVV10 the cell's moment is 6 μB at the upper landing and 2 at the top, so the barrier assumes that the spin changes freely on the way.", "r²SCAN+rVV10": 1.87, "HSE06+rVV10": 2.35, "rev-vdW-DF2": 1.15, "RPBE": 1.5}, {"member": "one Mo vacancy", "note": "From above the atom relaxes as far as it does from below, so no barrier was found on the way in. What holds it back is the depth of its minimum. In r²SCAN+rVV10 the opening holds the atom 7.7 eV more tightly than the perfect sheet does, so getting away costs more than passing.", "r²SCAN+rVV10": 0.0}, {"member": "one Se vacancy in the upper face", "note": "In r²SCAN+rVV10 the cell's moment is 4 μB at the upper landing and 2 at the top, so the barrier assumes that the spin changes freely on the way.", "r²SCAN+rVV10": 3.06, "HSE06+rVV10": 3.54, "rev-vdW-DF2": 2.51, "RPBE": 2.73}, {"member": "two Se vacancies, one in each face and as close as they can be", "note": "In r²SCAN+rVV10 the cell's moment is 4 μB at the upper landing and 0 at the top, so the barrier assumes that the spin changes freely on the way.", "r²SCAN+rVV10": 2.39, "HSE06+rVV10": 3.0, "rev-vdW-DF2": 1.5, "RPBE": 1.89}, {"member": "a vacancy of one Mo and three of its Se neighbours (cut from the upper face)", "note": "The lowest drop from below turned the rebuilt opening over, by moving one of its atoms across the sheet. The guest can pass without that, so the lower landing is taken instead as another drop's minimum, which is 0.20 eV higher in r²SCAN+rVV10 on the coarser k-mesh. A negative barrier means that those single points put the top's structure under the landing's, so that they show no barrier at that structure. In r²SCAN+rVV10 the opening holds the atom 3.1 eV more tightly than the perfect sheet does, so getting away costs more than passing. The program couldn't confirm that the top is a first-order saddle.", "r²SCAN+rVV10": 0.26, "HSE06+rVV10": 0.29, "rev-vdW-DF2": 0.23, "RPBE": 0.15}, {"member": "two neighbouring empty Se columns", "note": "A negative barrier means that those single points put the top's structure under the landing's, so that they show no barrier at that structure. In r²SCAN+rVV10 the cell's moment is 4 μB at the upper landing and 2 at the top, so the barrier assumes that the spin changes freely on the way. In r²SCAN+rVV10 the opening holds the atom 2.1 eV more tightly than the perfect sheet does, so getting away costs more than passing.", "r²SCAN+rVV10": 0.24, "HSE06+rVV10": 0.36, "rev-vdW-DF2": -0.17, "RPBE": 0.07}, {"member": "a vacancy of one Mo and all its six Se neighbours", "note": "A trap lies on the path, out of which the atom has to climb about 0.3 eV in r²SCAN+rVV10, more than the barrier from above. In r²SCAN+rVV10 the cell's moment is 2 μB at the upper landing and 0 at the top, so the barrier assumes that the spin changes freely on the way. In r²SCAN+rVV10 the opening holds the atom 3.5 eV more tightly than the perfect sheet does, so getting away costs more than passing. ", "r²SCAN+rVV10": 0.1, "HSE06+rVV10": 0.22, "rev-vdW-DF2": 0.1, "RPBE": 0.04}], "agreement": {"margin": 0.1, "all methods": {"on_each_member's_sign": {"agree": 5, "disagree": 1, "too_close_to_tell": 1}, "on_each_pair's_order": {"agree": 16, "disagree": 2, "too_close_to_tell": 3}}, "HSE06+rVV10 against r²SCAN+rVV10": {"on_each_member's_sign": {"agree": 6, "disagree": 0, "too_close_to_tell": 1}, "on_each_pair's_order": {"agree": 18, "disagree": 1, "too_close_to_tell": 2}, "mean_difference": 0.276, "mean_absolute_difference_as_percent_of_the_mean_size": 19.2, "mean_absolute_difference_in_changes_between_members_as_percent_of_their_mean_size": 19.1}, "rev-vdW-DF2 against r²SCAN+rVV10": {"on_each_member's_sign": {"agree": 5, "disagree": 1, "too_close_to_tell": 1}, "on_each_pair's_order": {"agree": 18, "disagree": 1, "too_close_to_tell": 2}, "mean_difference": -0.473, "mean_absolute_difference_as_percent_of_the_mean_size": 32.9, "mean_absolute_difference_in_changes_between_members_as_percent_of_their_mean_size": 28.9}, "RPBE against r²SCAN+rVV10": {"on_each_member's_sign": {"agree": 5, "disagree": 0, "too_close_to_tell": 2}, "on_each_pair's_order": {"agree": 18, "disagree": 0, "too_close_to_tell": 3}, "mean_difference": -0.263, "mean_absolute_difference_as_percent_of_the_mean_size": 18.3, "mean_absolute_difference_in_changes_between_members_as_percent_of_their_mean_size": 13.3}}}, {"quantity": "the atom's binding energy in the deepest minimum that was found at the opening with the sheet's atoms in their places, from the free atom (positive where it binds), in eV", "methods_and_checks": ["Plane-wave PAW DFT in our DFT code, on a neutral, free-standing sheet. r²SCAN+rVV10 (in TaS₂ and NbS₂, rev-vdW-DF2) relaxed the minima and paths, which the learned potential PET-MAD-S 1.6 proposed, and the other functionals are single points at its structures. The barriers are unchecked, as we found no measured one for a metal's passage through a known opening. Against related measurements, mostly on supported sheets or bulk crystals, r²SCAN+rVV10 missed two of our marks. Taking a top under the free atom's energy plus 0.3 eV as passable, it gave 4 of 5 reported outcomes (3 of them inferred with DFT's help), but not the only one that was blocked, Au at bilayer silica. For K on graphene it gave a binding 46% (0.46 eV) stronger, and a height just over 7% lower, than those on graphite, against marks of 25% and 7%. It met our marks on 6 bond lengths in graphene's holes (1.2% off on average; 4 are EXAFS fits of N-doped carbon powders) and on adatoms' sites and magnetism (5 of 6 right, but not Co's site). The search can miss a lower path or minimum. A second one, with other random starts and twice the effort, moved 5 of 58 random cases' barriers by over 0.1 eV: one down by 0.4 eV (53%), and four up by 8 to 14%. Another learned potential led DFT to a barrier over 0.1 eV lower in 2 of 27 (by 4 to 5%), and to such a deeper minimum in 1 of 28 (by 7% of its binding). Cells about twice as large moved 10 barriers by 0.05 eV on average (1.5% of their mean, but 45% of the smallest), and their binding energies by up to 7%, though the cases that depend most on the k-mesh weren't among them. In 4 cases VASP, on the same structures, differed by up to 0.02 eV in the barrier (at most 8%) and up to 0.13 eV in the binding energy (29% of that one)."], "members": [{"member": "O in place of one Se of the upper face", "r²SCAN+rVV10": 1.44, "HSE06+rVV10": 1.25, "rev-vdW-DF2": 1.43, "RPBE": 0.81}, {"member": "no defect", "r²SCAN+rVV10": 1.15, "HSE06+rVV10": 1.03, "rev-vdW-DF2": 1.14, "RPBE": 0.64}, {"member": "one Mo vacancy", "r²SCAN+rVV10": 8.89, "HSE06+rVV10": 8.48, "rev-vdW-DF2": 9.49, "RPBE": 8.59}, {"member": "one Se vacancy in the upper face", "r²SCAN+rVV10": 2.92, "HSE06+rVV10": 3.02, "rev-vdW-DF2": 2.91, "RPBE": 2.31}, {"member": "two Se vacancies, one in each face and as close as they can be", "r²SCAN+rVV10": 2.54, "HSE06+rVV10": 2.66, "rev-vdW-DF2": 2.53, "RPBE": 1.96}, {"member": "a vacancy of one Mo and three of its Se neighbours (cut from the upper face)", "note": "The program couldn't confirm that the top is a first-order saddle.", "r²SCAN+rVV10": 4.25, "HSE06+rVV10": 3.94, "rev-vdW-DF2": 4.45, "RPBE": 3.88}, {"member": "two neighbouring empty Se columns", "r²SCAN+rVV10": 3.24, "HSE06+rVV10": 3.11, "rev-vdW-DF2": 3.36, "RPBE": 2.62}, {"member": "a vacancy of one Mo and all its six Se neighbours", "note": "In r²SCAN+rVV10 a minimum with an atom of the sheet out of its place lies 0.23 eV deeper. ", "r²SCAN+rVV10": 4.65, "HSE06+rVV10": 4.14, "rev-vdW-DF2": 4.68, "RPBE": 4.33}], "agreement": {"margin": 0.1, "all methods": {"on_each_member's_sign": {"agree": 8, "disagree": 0}, "on_each_pair's_order": {"agree": 27, "disagree": 0, "too_close_to_tell": 1}}, "HSE06+rVV10 against r²SCAN+rVV10": {"on_each_member's_sign": {"agree": 8, "disagree": 0}, "on_each_pair's_order": {"agree": 27, "disagree": 0, "too_close_to_tell": 1}, "mean_difference": -0.181, "mean_absolute_difference_as_percent_of_the_mean_size": 6.5, "mean_absolute_difference_in_changes_between_members_as_percent_of_their_mean_size": 10.0}, "rev-vdW-DF2 against r²SCAN+rVV10": {"on_each_member's_sign": {"agree": 8, "disagree": 0}, "on_each_pair's_order": {"agree": 28, "disagree": 0}, "mean_difference": 0.114, "mean_absolute_difference_as_percent_of_the_mean_size": 3.4, "mean_absolute_difference_in_changes_between_members_as_percent_of_their_mean_size": 7.6}, "RPBE against r²SCAN+rVV10": {"on_each_member's_sign": {"agree": 8, "disagree": 0}, "on_each_pair's_order": {"agree": 28, "disagree": 0}, "mean_difference": -0.493, "mean_absolute_difference_as_percent_of_the_mean_size": 13.5, "mean_absolute_difference_in_changes_between_members_as_percent_of_their_mean_size": 6.1}}}]}